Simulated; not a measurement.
{"series": "decomposition of an adsorbed fragment, as the reaction changes (crystal: Ge; face: (001)-2×1; cover of the other sites: none; other atom's group: Cl; at the two atoms of one dimer (Ge–SiH₂Cl and Sn–Cl))", "what_changes": "the reaction", "about": "These values are gathered from the members' own records, and the series may have further members that aren't given here. A pair of members is compared in the methods that have both. The methods disagree on it if two put it in opposite orders, each by more than any stated margin, and it's otherwise too close to tell if one is within that margin. Signs are counted likewise. A percentage is null where the mean size is within the margin. Agreement between methods doesn't show that they're right.", "quantities": [{"quantity": "the reaction energy, in eV", "methods_and_checks": ["Plane-wave PAW DFT on slabs in the DFT code, with no zero-point terms. A learned potential proposed the structures, r²SCAN+rVV10 converged them, and any other method is a single point on those. This sort of step missed our check against measurements. Against a barrier that we estimated from the measured lifetime of SiH₃ on Si(001) and an assumed prefactor, with zero-point terms added and the lowest of our mechanisms, r²SCAN+rVV10 was 0.34 eV too low (36% of its size). On the same structures the error was 0.34 eV (37%) in HSE06-D3(BJ), 0.53 eV (56%) in rev-vdW-DF2, 0.40 eV (43%) in RPBE. RPBE has no dispersion term, so can put a state that dispersion binds, as it does a large adsorbed molecule, far too high. The methods' agreement is therefore also counted without it."], "members": [{"member": "SiH₂Cl* → SiHCl* + H*", "note": "Its own record lists a doubt.", "r²SCAN+rVV10": -0.14, "HSE06-D3(BJ)": -0.06, "rev-vdW-DF2": 0.03, "RPBE": -0.02}, {"member": "SiH₂Cl* → SiH₂* + Cl*", "note": "Its own record lists a doubt.", "r²SCAN+rVV10": 0.09, "HSE06-D3(BJ)": 0.15, "rev-vdW-DF2": 0.2, "RPBE": 0.19}], "agreement": {"margin": 0.03, "all methods but RPBE": {"on_each_member's_sign": {"agree": 1, "disagree": 0, "too_close_to_tell": 1}, "on_each_pair's_order": {"agree": 1, "disagree": 0}}, "all methods": {"on_each_member's_sign": {"agree": 1, "disagree": 0, "too_close_to_tell": 1}, "on_each_pair's_order": {"agree": 1, "disagree": 0}}, "HSE06-D3(BJ) against r²SCAN+rVV10": {"on_each_member's_sign": {"agree": 2, "disagree": 0}, "on_each_pair's_order": {"agree": 1, "disagree": 0}, "mean_difference": 0.07, "mean_absolute_difference_as_percent_of_the_mean_size": 60.9, "mean_absolute_difference_in_changes_between_members_as_percent_of_their_mean_size": 8.7}, "rev-vdW-DF2 against r²SCAN+rVV10": {"on_each_member's_sign": {"agree": 1, "disagree": 0, "too_close_to_tell": 1}, "on_each_pair's_order": {"agree": 1, "disagree": 0}, "mean_difference": 0.14, "mean_absolute_difference_as_percent_of_the_mean_size": 121.7, "mean_absolute_difference_in_changes_between_members_as_percent_of_their_mean_size": 26.1}, "RPBE against r²SCAN+rVV10": {"on_each_member's_sign": {"agree": 1, "disagree": 0, "too_close_to_tell": 1}, "on_each_pair's_order": {"agree": 1, "disagree": 0}, "mean_difference": 0.11, "mean_absolute_difference_as_percent_of_the_mean_size": 95.7, "mean_absolute_difference_in_changes_between_members_as_percent_of_their_mean_size": 8.7}}}]}